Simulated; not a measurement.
{"formula": "BaNbF7", "space_group": "P2_1/m", "property": "relaxed structure and formation energy", "method": {"name": "r²SCAN", "program": "dft", "known_error": "On oxides and halides in our tests, it missed measured formation enthalpies by 0.07 eV per atom and volumes by 1% on average. Its competing phases and elements may have used one too. Put on one zero, their energies agreed within 0.13 meV per atom in nine of ten, but about one magnetic run in fifty ended in another state."}, "notes": ["A learned potential took the relaxation's first steps, and DFT finished it. No distortion of lower symmetry was looked for, except any that an order of spins or orbitals brings, so the crystal may be unstable against one.", "The hull is built from a list of measured and predicted phases of these elements, in the same method. Most of those were relaxed by a learned potential and then loosely by DFT, which in a few left the potential's cell as it was.", "In our tests the cohesive energies of 22 transition metals missed by 0.4 eV per atom on average, and a compound carries its elements' errors in proportion.", "A label such as F1 counts that element's sites, in the structure's order.", "The formation energy is relative to bcc Ba, bcc Nb and F₂ molecules.", "The gap of a halide in r²SCAN is typically 25 to 35% too narrow, by our tests."], "structure": {"cell": {"a": 4.989, "b": 7.508, "c": 7.003, "beta": 94.12}, "sites": [["Ba", "2e", 0.0343, 0.25, 0.313], ["Nb", "2e", 0.4566, 0.25, 0.7832], ["F", "2e", 0.1582, 0.25, 0.9426], ["F", "2e", 0.5787, 0.25, 0.5182], ["F", "2e", 0.6254, 0.25, 0.0447], ["F", "4f", 0.1967, 0.0797, 0.6466], ["F", "4f", 0.3336, 0.5364, 0.2112]], "relaxed_in": "r²SCAN", "before_relaxation": {"source": "a guess, made by putting other elements into a known structure and scaling its cell", "space_group": "P2_1/m", "cell": {"a": 4.975, "b": 7.359, "c": 6.863, "beta": 94.22}, "sites": [["Ba", "2e", 0.0314, 0.25, 0.3159], ["Nb", "2e", 0.4633, 0.25, 0.7825], ["F", "2e", 0.1615, 0.25, 0.953], ["F", "2e", 0.5841, 0.25, 0.5052], ["F", "2e", 0.6449, 0.25, 0.0535], ["F", "4f", 0.1921, 0.0746, 0.6407], ["F", "4f", 0.3223, 0.5257, 0.2144]]}}, "values": {"formation_energy_eV_per_atom": -3.744, "energy_above_hull_meV_per_atom": 8, "cohesive_energy_eV_per_atom": 5.37, "band_gap_eV": 5.44, "gap_is_direct": false, "least_direct_gap_eV": 5.5, "density_g_per_cm3": 4.61, "volume_Å3_per_atom": 14.53, "magnetic_order": "none", "dimensions_of_bonding": 3, "is_polar": false, "nearest_neighbours_Å": {"Nb–F": 1.91, "Ba–F": 2.67}, "neighbours": {"Ba": "10 F at 2.67 to 2.98 Å [1 more F at 3.61 Å]", "Nb": "7 F at 1.91 to 2.01 Å", "F1, F3 and F5": "1 Nb at 1.91 to 1.96 Å and 1 Ba at 2.67 to 2.74 Å", "F2 and F4": "1 Nb at 1.99 to 2.01 Å and 2 Ba at 2.73 to 2.98 Å"}, "shortest_distances_of_other_pairs_Å": {"Ba–Nb": 3.78}, "lowest_mixture_of_other_formulas": [{"formula": "NbF5", "space_group": "C2/m", "share_of_atoms": 0.667, "formation_energy_eV_per_atom": -3.339, "structure_is_from": "the Materials Project"}, {"formula": "BaF2", "space_group": "Fm-3m", "share_of_atoms": 0.333, "formation_energy_eV_per_atom": -4.183, "structure_is_from": "the Materials Project"}], "energy_above_that_mixture_meV_per_atom": -124}, "notes_on_the_results": {"notes": ["Through its 10 F, Ba shares a face with 1 Nb, edges with 2 Ba, and corners with 2 Ba and 7 Nb. Through its 7 F, Nb shares a face with 1 Ba, and corners with 7 Ba.", "The crystal lies 8 meV per atom above another structure of this formula, one built by analogy with a form of BaTaF₇, in space group Pa-3. That structure has a formation energy of −3.753 eV per atom and 13.5 Å³ per atom, and is listed with 72 atoms in its primitive cell. On its own mesh of k-points, that structure's gap is 5.6 eV in r²SCAN.", "No moments survive from a start with parallel spins.", "The band gap is indirect, from Γ to the zone-boundary point k = (0, 0, 0.5). The least direct gap lies at the zone-boundary point k = (0, 0, 0.5). Here k is in the reciprocal axes of the conventional cell."]}, "run_times": {"relaxation_and_ground_state": ["The learned potential PET-MAD, first guess at the structure, which DFT may not use (18 atoms): 14 s on 4 vCPUs (Intel Xeon).", "r²SCAN single point (18 atoms, 45 k-points, spin-polarised): 18 s on 4 vCPUs (AMD EPYC).", "r²SCAN single point (18 atoms, 160 k-points): 10 s on 16 vCPUs (AMD EPYC).", "r²SCAN relaxation (18 atoms, 45 k-points, 6 steps): 8 s on 16 vCPUs (AMD EPYC).", "r²SCAN single point with band energies, 2 runs (18 atoms, 45 k-points): 8 s (bands at 104 k-points) and 9 s (bands at 54 k-points) on 16 vCPUs (AMD EPYC).", "Together these used 11 vCPU-minutes."]}}